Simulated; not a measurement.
{"formula": "Cs2SiTe4", "space_group": "C2/m", "property": "relaxed structure and formation energy", "method": {"name": "r²SCAN+rVV10", "program": "dft"}, "notes": ["A learned potential took the relaxation's first steps, and DFT finished it. No distortion of lower symmetry was looked for, except any that an order of spins or orbitals brings, so the crystal may be unstable against one.", "The values with spin–orbit coupling rest on a further run, with no atom moved. All the others leave it out.", "The hull is built from a list of measured and predicted phases of these elements, in the same method. Most of those were relaxed by a learned potential and then loosely by DFT, which in a few left the potential's cell as it was.", "A label such as Cs1 counts that element's sites, in the structure's order.", "The formation energy is relative to bcc Cs, diamond Si and trigonal Te.", "The gap in r²SCAN+rVV10 is typically 20 to 30% too narrow, by our tests."], "structure": {"cell": {"a": 16.35, "b": 8.122, "c": 10.694, "beta": 122.04}, "sites": [["Cs", "4i", 0.0942, 0, 0.3579], ["Cs", "4i", 0.3446, 0, 0.2178], ["Si", "4i", 0.341, 0, 0.7959], ["Te", "4i", 0.1803, 0, 0.7671], ["Te", "4i", 0.373, 0, 0.5971], ["Te", "8j", 0.0954, 0.2483, 0.0383]], "relaxed_in": "r²SCAN+rVV10", "before_relaxation": {"source": "a calculated one from the Open Quantum Materials Database", "space_group": "C2/m", "cell": {"a": 16.642, "b": 8.283, "c": 10.994, "beta": 121}, "sites": [["Cs", "4i", 0.1013, 0, 0.3668], ["Cs", "4i", 0.345, 0, 0.2138], ["Si", "4i", 0.3441, 0, 0.7953], ["Te", "4i", 0.1863, 0, 0.7713], ["Te", "4i", 0.3761, 0, 0.6], ["Te", "8j", 0.0952, 0.2516, 0.0425]]}}, "values": {"formation_energy_eV_per_atom": -0.753, "energy_above_hull_meV_per_atom": 0, "cohesive_energy_eV_per_atom": 3.09, "band_gap_eV": 1.53, "gap_is_direct": false, "least_direct_gap_eV": 1.58, "density_g_per_cm3": 4.44, "volume_Å3_per_atom": 42.99, "magnetic_order": "none", "formation_energy_with_spin_orbit_eV_per_atom": -0.749, "band_gap_with_spin_orbit_eV": 1.45, "least_direct_gap_with_spin_orbit_eV": 1.54, "dimensions_of_bonding": 3, "is_polar": false, "nearest_neighbours_Å": {"Si–Te": 2.44, "Cs–Te": 3.82}, "neighbours": {"Cs1": "9 Te at 3.82 to 4.21 Å", "Cs2": "9 Te at 3.83 to 4.09 Å", "Si": "4 Te (1 at 2.44, 1 at 2.48 and 2 at 2.54 Å) [SiTe₄ tetrahedron, angles 96 to 126°]", "Te1": "1 Si at 2.48 Å and 5 Cs (1 at 3.82, 1 at 3.95 and 3 at 4.09 Å)", "Te2": "1 Si at 2.44 Å and 5 Cs at 3.83 to 4.09 Å", "Te3": "1 Si at 2.54 Å, 1 Te at 2.77 Å (Si–Te–Te 101°) and 4 Cs at 3.94 to 4.21 Å"}, "lowest_mixture_of_other_formulas": [{"formula": "Cs4SiTe6", "space_group": "P2_1/c", "share_of_atoms": 0.524, "formation_energy_eV_per_atom": -0.896, "structure_is_by_analogy": true}, {"formula": "CsSiTe3", "space_group": "Cc", "share_of_atoms": 0.476, "formation_energy_eV_per_atom": -0.579, "structure_is_from": "the Materials Project"}], "energy_above_that_mixture_meV_per_atom": -8}, "notes_on_the_results": {"notes": ["Another structure of this formula, one built by analogy with a form of Cs₂GeTe₄, in space group Pnma, lies 4 meV per atom above the crystal, which counts as a tie, and its volume is about 8% smaller.", "The relaxed crystal is itself among the listed phases, one built by analogy with a form of Cs₂SiSe₄.", "No moments survive from a start with parallel spins.", "The band gap is indirect, from the zone-boundary point k = (1, 0, 0) to the zone-boundary point k = (1, 0, −0.5). The least direct gap lies at the zone-boundary point k = (1, 0, −0.5). Here k is in the reciprocal axes of the conventional cell."], "on_the_method": {"known_error": "On compounds with a large volume per atom in our tests, it missed measured formation enthalpies by 0.06 eV per atom and volumes by 1.7% on average. Its competing phases and elements may have used any of our builds. Put on one zero, their energies agreed within 0.13 meV per atom in nine of ten, but about one magnetic run in fifty ended in another state."}}, "run_times": {"relaxation_and_ground_state": ["The learned potential PET-MAD, first guess at the structure, which DFT may not use (14 atoms): 13 s on 4 vCPUs (AMD EPYC).", "r²SCAN+rVV10 single point, 2 runs (14 atoms): 21 s (16 k-points) and 46 s (18 k-points, spin-polarised) on 4 vCPUs (Intel Xeon).", "r²SCAN+rVV10 relaxation, 2 runs (14 atoms): 18 s (18 k-points, 9 steps) and 29 s (72 k-points, 2 steps) on 16 vCPUs (Intel Xeon).", "r²SCAN+rVV10 single point with band energies (14 atoms, 18 k-points, bands at 47 k-points): 23 s on 16 vCPUs (Intel Xeon).", "r²SCAN+rVV10 single point with band energies (14 atoms, 18 k-points, bands at 10 k-points): 27 s on 4 vCPUs (Intel Xeon).", "r²SCAN+rVV10+SOC single point with band energies (14 atoms, 16 k-points, bands at 9 k-points): 16 s on 16 vCPUs (Intel Xeon).", "Together these used 30 vCPU-minutes."]}}